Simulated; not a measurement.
{"formula": "NiAuF5", "space_group": "C2/c", "property": "refractive index and optical absorption", "method": {"name": "r²SCAN+U by independent particles, moved to HSE06's gap, without excitons, local fields, phonons or spin–orbit coupling", "program": "dft", "known_error": "We have no test on magnets, and in our tests on 54 other crystals with direct gaps over 1.2 eV, it missed the refractive index measured below the gap by 3% on average."}, "notes": ["In a magnet one shift for all transitions is crude, and those within an ion's own shell, which colour many such crystals, are missing. If p, d or f levels of Au form a band edge, spin–orbit coupling mixes them, which can brighten a weak or forbidden transition, though not one that parity forbids.", "The onsets share the error of HSE06's gap. In our tests on 44 magnetic insulators of 3d metals, HSE06 missed the measured gap, mostly an edge of absorption, by 0.7 eV on average, and was usually too wide.", "Coordinates of k are in the reciprocal axes of the conventional cell.", "The remaining notes are on the crystal's structure and ground state.", "In our tests on five chlorides and bromides, the gap in r²SCAN with a U was up to 1.5 eV too narrow. We have tested no fluoride, whose gap may be several eV too narrow.", "r²SCAN+U can choose the wrong magnetic order, or give one to a crystal that really has none."], "values": {"refractive_index_at_long_wavelengths": 1.77, "electronic_permittivity": 3.13, "refractive_index_at_589_nm": 1.82, "refractive_index_at_589_nm_by_polarisation": {"at 33° from a": 1.6, "at 39° from c": 1.88, "along b": 1.97}, "birefringence_at_long_wavelengths": 0.314, "birefringence_at_589_nm": 0.368, "abbe_number": 17, "onset_of_direct_absorption_at_1_per_μm_eV": 3.28, "onset_above_band_gap_eV": 0.05, "onset_of_direct_absorption_at_10_per_μm_eV": 4.03, "direct_absorption_at_589_nm_per_μm": 0, "efficiency_of_an_ideal_solar_cell_0.5_μm_thick_by_direct_absorption_percent": 2.3}, "structure": {"cell": {"a": 6.108, "b": 8.353, "c": 7.173, "beta": 96.43}, "sites": [["Ni", "4a", 0, 0, 0], ["Au", "4e", 0, 0.3702, 0.25], ["F", "4e", 0, 0.8987, 0.25], ["F", "8f", 0.1325, 0.1896, 0.3874], ["F", "8f", 0.1648, 0.4626, 0.9006]], "relaxed_in": "r²SCAN+U (U = 2.4 eV on Ni)", "starting_structure": "a calculated one from the Alexandria database"}, "ground_state": {"method": "r²SCAN+U", "program": "dft", "energy_above_hull_meV_per_atom": 98, "magnetic_order": "antiferromagnetic"}, "notes_on_the_results": {"notes": ["Every transition is moved up by 1.23 eV, which makes the least direct gap 3.28 eV, as in HSE06. The band gap in HSE06 is 3.23 eV, and without phonons nothing is absorbed between the two.", "The transition across r²SCAN+U's least direct gap, at a point near k = (0.3, 0.36, −0.05), is weak: its Kane energy 2|p|²/m is 0.03 eV, as a mean over polarisations. No transition at that point up to 3.0 eV higher has a mean Kane energy of 1 eV.", "The polarisations' onsets lie close together: their spread, from where one reaches 1 per μm to where all do, is 0.04 eV.", "Up to 10 eV, the mean ε₂, smoothed by 0.1 eV, has peaks of 0.54 at 3.5 eV, 1.7 at 4.2 eV, 1.7 at 6.0 eV and 4.2 at 7.6 eV."]}, "run_times": {"this_property": ["HSE06 single point with band energies (14 atoms, 45 k-points, bands at 9 k-points, spin-polarised): 61 s on 16 vCPUs (AMD EPYC).", "r²SCAN+U single point with independent-particle optics (14 atoms, 216 k-points, 123 bands, k·p interpolation between the k-points, spin-polarised): 82 s on 16 vCPUs (AMD EPYC).", "r²SCAN+U single point with independent-particle optics (14 atoms, 216 k-points, 1 k-point for the optics, 31 empty bands, spin-polarised): 85 s on 16 vCPUs (AMD EPYC).", "Together these used 61 vCPU-minutes."]}}